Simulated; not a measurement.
{"formula": "YbSi2", "space_group": "P6/mmm", "property": "orbital make-up of the electronic states", "method": {"name": "r²SCAN, with Löwdin's projections of the states", "program": "our DFT code", "known_error": "In our tests on 61 crystals, our DFT code and VASP agreed within 0.05 eV on a centre and 1 point on a share nine times in ten, but another choice of orbitals often changes a share by 10 to 60% of itself, and typically moves a centre by 0.1 eV, or by 0.3 for an early metal's d and 0.7 for a metal's p."}, "notes": ["Our DFT code projects the states on free atoms' orbitals, made orthogonal by Löwdin's method, and our own script averages over energy, so counts and shares are approximate.", "A shell's centre is the mean energy of the middle 80% of its filled states, over all its element's atoms, and its marks are the means around their 10% and 90% points. Its count includes its share of the bonds, so a formally empty shell has one too.", "Energies are from the Fermi level, and states are counted down to −12 eV, or −17 for Yb 5d and Si 3p. A shell may have gaps between its marks, so its centre is a mean and needn't be a level. Weight in a distant band can pull a mark far out, and the centre too.", "Densities of states are of both spins, and are converged to about 5%, except beside narrow peaks and in dips. Those at the Fermi level are averaged over about 0.1 eV, so beside a steep edge they take in its tail.", "The rest of the states lies in shells that aren't named, such as most elements' outer s, or in no orbital, as between the atoms. Most metals' empty p shells aren't projected on, so their neighbours' counts and shares take in part of that weight.", "The d shell of Yb is wide enough to take in part of the neighbours' states, so its weight in the filled states and at the Fermi level can be too high.", "These states are calculated without spin–orbit coupling, which would split Yb 4f.", "The remaining notes are on the crystal's structure and ground state.", "A real form can lie above another if it is made at high pressure or temperature. DFT can also misrank two forms, as r²SCAN puts rutile above anatase, and hcp Co above bcc.", "r²SCAN binds trivalent Yb too weakly, by about 0.6 eV for each Yb atom beyond its usual error, and divalent YbCl₂ by 0.4, in our tests against measurement. It also puts Yb's filled 4f levels too high, which narrows the gap of a compound of divalent Yb or closes it."], "caution": "The crystal's structure or ground state is in some doubt; see the notes after the results.", "values": {"filled_shells": {"Yb 5d": {"electrons_per_atom": 2.2, "centre_eV": -4.02, "lower_mark_eV": -10.8, "upper_mark_eV": -0.6}, "Yb 4f": {"electrons_per_atom": 13.7, "centre_eV": -0.68, "lower_mark_eV": -0.8, "upper_mark_eV": -0.6}, "Si 3p": {"electrons_per_atom": 2.8, "centre_eV": -4.36, "lower_mark_eV": -8.8, "upper_mark_eV": -1.4}}, "states_at_the_fermi_level_per_eV_per_atom": 0.41, "mean_states_per_eV_per_atom_in_ranges_from_the_fermi_level": {"−1.5 to 0 eV": 3.34, "−0.3 to 0 eV": 0.48, "0 to 0.3 eV": 0.39, "0 to 1.5 eV": 0.46}, "shares_at_the_fermi_level_percent": {"Yb 4f": 31, "Si 3p": 26, "Yb 5d": 23, "the rest": 20}, "states_at_the_fermi_level_per_eV_per_atom_of_its_element": {"Yb 5d": 0.28, "Yb 4f": 0.38, "Si 3p": 0.16}}, "structure": {"cell": {"a": 4.009, "c": 3.936}, "sites": [["Yb", "1a", 0, 0, 0], ["Si", "2d", "1/3", "2/3", 0.5]], "relaxed_in": "r²SCAN", "starting_structure": "a calculated one from the Materials Project"}, "ground_state": {"method": "r²SCAN", "program": "our DFT code", "energy_above_hull_meV_per_atom": 28, "magnetic_order": "none"}, "notes_on_the_results": {"notes": ["Within 1.5 eV of the Fermi level the density of states, per eV and atom and averaged over about 0.1 eV, is highest (16.49) at −0.65 eV. It stays above half of that from −0.78 to −0.58 eV. Within 1.5 eV of the Fermi level it is lowest (0.35) at the lower end of that range.", "The remaining notes are on the crystal's structure and ground state.", "The crystal lies 28 meV per atom above another structure of this formula, one from the Materials Project in space group I4_1/amd."]}, "run_times": {"this_property": ["Our DFT code, r²SCAN single point with density of states (3 atoms, 900 k-points, 6,137-point k-mesh for the density of states): 19 s on 4 vCPUs (AMD EPYC)."]}}